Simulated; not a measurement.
{"series": "Ions by the loss of Cl from ZrFₙCl, in the gas", "what_changes": "the number of F ligands, n", "about": "These values are gathered from the members' own records, and the series may have further members that aren't given here. A pair of members is compared in the methods that have both. The methods disagree on it if two put it in opposite orders, each by more than any stated margin, and it's otherwise too close to tell if one is within that margin. Signs are counted likewise. A percentage is null where the mean size is within the margin. Agreement between methods doesn't show that they're right.", "quantities": [{"quantity": "the threshold at 0 K of dissociative attachment, with the electron on what is lost, in eV", "methods_and_checks": ["A threshold is the least energy that an electron has to bring for the parts at rest, with no barrier or resonance calculated, and a negative one means that the step gives out energy. Single points in PySCF, in a triple-zeta basis with diffuse functions (quadruple zeta for CCSD(T)), on ωB97X-D3(BJ) structures, with a shared spin–orbit shift and, unless the value is vertical, zero-point energy. A member may never have been made. Each ion has the lowest form that any start reached. Other isomers weren't searched for, and may lie lower. Thresholds of attachment aren't checked against measurements."], "members": [{"member": "e⁻ + ZrCl → Zr + Cl⁻", "note": "The doublet of ZrCl lies too close to its quartet to be sure of its spin. One determinant may give only part of the spin–orbit lowering of the free Zr, so thresholds that produce it may be too high.", "ωB97M-V": 1.05, "PBE0-D3(BJ)": 1.49, "r²SCAN-D4": 1.52, "B2GP-PLYP-D3(BJ)": 1.11, "CCSD(T)": 0.96}, {"member": "e⁻ + ZrFCl → ZrF + Cl⁻", "note": "The methods disagree on the spin of ZrF: the quartet is lower in PBE0-D3(BJ) and r²SCAN-D4, by up to 0.18 eV. The relaxed ZrF is taken as the doublet in every method. In the reference determinant of B2GP-PLYP-D3(BJ), ZrF is a mixture of spins (⟨S²⟩ is 0.92, against 0.75 for a pure doublet), which makes B2GP-PLYP-D3(BJ) less sure.", "ωB97M-V": 1.53, "PBE0-D3(BJ)": 1.87, "r²SCAN-D4": 1.78, "B2GP-PLYP-D3(BJ)": 1.7, "CCSD(T)": 1.48}, {"member": "e⁻ + ZrF2Cl → ZrF2 + Cl⁻", "note": "The singlet of ZrF2 lies too close to its triplet to be sure of its spin.", "ωB97M-V": 1.81, "PBE0-D3(BJ)": 1.8, "r²SCAN-D4": 1.81, "B2GP-PLYP-D3(BJ)": 1.89, "CCSD(T)": 1.87}, {"member": "e⁻ + ZrF3Cl → ZrF3 + Cl⁻", "ωB97M-V": 1.5, "PBE0-D3(BJ)": 1.52, "r²SCAN-D4": 1.55, "B2GP-PLYP-D3(BJ)": 1.59, "CCSD(T)": 1.56}], "agreement": {"margin": 0.05, "all methods": {"on_each_member's_sign": {"agree": 4, "disagree": 0}, "on_each_pair's_order": {"agree": 3, "disagree": 2, "too_close_to_tell": 1}}, "PBE0-D3(BJ) against ωB97M-V": {"on_each_member's_sign": {"agree": 4, "disagree": 0}, "on_each_pair's_order": {"agree": 3, "disagree": 1, "too_close_to_tell": 2}, "mean_difference": 0.198, "mean_absolute_difference_as_percent_of_the_mean_size": 13.8, "mean_absolute_difference_in_changes_between_members_as_percent_of_their_mean_size": 72.3}, "r²SCAN-D4 against ωB97M-V": {"on_each_member's_sign": {"agree": 4, "disagree": 0}, "on_each_pair's_order": {"agree": 3, "disagree": 0, "too_close_to_tell": 3}, "mean_difference": 0.193, "mean_absolute_difference_as_percent_of_the_mean_size": 13.1, "mean_absolute_difference_in_changes_between_members_as_percent_of_their_mean_size": 69.7}, "B2GP-PLYP-D3(BJ) against ωB97M-V": {"on_each_member's_sign": {"agree": 4, "disagree": 0}, "on_each_pair's_order": {"agree": 5, "disagree": 0, "too_close_to_tell": 1}, "mean_difference": 0.1, "mean_absolute_difference_as_percent_of_the_mean_size": 6.8, "mean_absolute_difference_in_changes_between_members_as_percent_of_their_mean_size": 14.7}, "CCSD(T) against ωB97M-V": {"on_each_member's_sign": {"agree": 4, "disagree": 0}, "on_each_pair's_order": {"agree": 5, "disagree": 0, "too_close_to_tell": 1}, "mean_difference": -0.005, "mean_absolute_difference_as_percent_of_the_mean_size": 4.4, "mean_absolute_difference_in_changes_between_members_as_percent_of_their_mean_size": 24.2}}}, {"quantity": "the threshold at 0 K of dissociative ionisation, in eV", "methods_and_checks": ["A threshold is the least energy that an electron has to bring for the parts at rest, with no barrier or resonance calculated, and a negative one means that the step gives out energy. Single points in PySCF, in a triple-zeta basis with diffuse functions (quadruple zeta for CCSD(T)), on ωB97X-D3(BJ) structures, with a shared spin–orbit shift and, unless the value is vertical, zero-point energy. A member may never have been made. Each ion has the lowest form that any start reached. Other isomers weren't searched for, and may lie lower. The check that follows covers only the members that are marked as within it. On 16 measured thresholds of dissociative ionisation (of halomethanes, three hydrides and three carbonyls), ωB97M-V is off by a mean of 0.25 eV (2.1%), which passes the limit of 3% that was set beforehand, as do its trends."], "members": [{"member": "e⁻ + ZrCl → Zr⁺ + Cl + 2 e⁻", "note": "The doublet of ZrCl lies too close to its quartet to be sure of its spin. One determinant may give only part of the spin–orbit lowering of the free Zr⁺, so thresholds that produce it may be too high.", "ωB97M-V": 11.2, "PBE0-D3(BJ)": 11.33, "r²SCAN-D4": 11.45, "B2GP-PLYP-D3(BJ)": 11.14, "CCSD(T)": 11.11}, {"member": "e⁻ + ZrFCl → ZrF⁺ + Cl + 2 e⁻", "ωB97M-V": 11.88, "PBE0-D3(BJ)": 11.94, "r²SCAN-D4": 12.0, "B2GP-PLYP-D3(BJ)": 11.91, "CCSD(T)": 11.9}, {"member": "e⁻ + ZrF3Cl → ZrF3⁺ + Cl + 2 e⁻", "ωB97M-V": 12.97, "PBE0-D3(BJ)": 12.96, "r²SCAN-D4": 12.97, "B2GP-PLYP-D3(BJ)": 13.03, "CCSD(T)": 13.02}], "agreement": {"margin": 0.05, "all methods": {"on_each_member's_sign": {"agree": 3, "disagree": 0}, "on_each_pair's_order": {"agree": 3, "disagree": 0}}, "PBE0-D3(BJ) against ωB97M-V": {"on_each_member's_sign": {"agree": 3, "disagree": 0}, "on_each_pair's_order": {"agree": 3, "disagree": 0}, "mean_difference": 0.06, "mean_absolute_difference_as_percent_of_the_mean_size": 0.6, "mean_absolute_difference_in_changes_between_members_as_percent_of_their_mean_size": 7.9}, "r²SCAN-D4 against ωB97M-V": {"on_each_member's_sign": {"agree": 3, "disagree": 0}, "on_each_pair's_order": {"agree": 3, "disagree": 0}, "mean_difference": 0.123, "mean_absolute_difference_as_percent_of_the_mean_size": 1.0, "mean_absolute_difference_in_changes_between_members_as_percent_of_their_mean_size": 14.1}, "B2GP-PLYP-D3(BJ) against ωB97M-V": {"on_each_member's_sign": {"agree": 3, "disagree": 0}, "on_each_pair's_order": {"agree": 3, "disagree": 0}, "mean_difference": 0.01, "mean_absolute_difference_as_percent_of_the_mean_size": 0.4, "mean_absolute_difference_in_changes_between_members_as_percent_of_their_mean_size": 6.8}, "CCSD(T) against ωB97M-V": {"on_each_member's_sign": {"agree": 3, "disagree": 0}, "on_each_pair's_order": {"agree": 3, "disagree": 0}, "mean_difference": -0.00667, "mean_absolute_difference_as_percent_of_the_mean_size": 0.4, "mean_absolute_difference_in_changes_between_members_as_percent_of_their_mean_size": 7.9}}}, {"quantity": "the threshold at 0 K of dissociative attachment, with the electron on what remains, in eV", "methods_and_checks": ["A threshold is the least energy that an electron has to bring for the parts at rest, with no barrier or resonance calculated, and a negative one means that the step gives out energy. Single points in PySCF, in a triple-zeta basis with diffuse functions (quadruple zeta for CCSD(T)), on ωB97X-D3(BJ) structures, with a shared spin–orbit shift and, unless the value is vertical, zero-point energy. A member may never have been made. Each ion has the lowest form that any start reached. Other isomers weren't searched for, and may lie lower. Thresholds of attachment aren't checked against measurements."], "members": [{"member": "e⁻ + ZrCl → Zr⁻ + Cl", "note": "The doublet of ZrCl lies too close to its quartet to be sure of its spin. One determinant may give only part of the spin–orbit lowering of the free Zr⁻, so thresholds that produce it may be too high.", "ωB97M-V": 4.35, "PBE0-D3(BJ)": 4.4, "r²SCAN-D4": 4.42, "B2GP-PLYP-D3(BJ)": 4.43, "CCSD(T)": 4.17}, {"member": "e⁻ + ZrFCl → ZrF⁻ + Cl", "note": "In the reference determinant of B2GP-PLYP-D3(BJ), ZrF⁻ is a mixture of spins (⟨S²⟩ is 2.21, against 2.00 for a pure triplet), which makes B2GP-PLYP-D3(BJ) less sure.", "ωB97M-V": 4.33, "PBE0-D3(BJ)": 4.39, "r²SCAN-D4": 4.5, "B2GP-PLYP-D3(BJ)": 4.5, "CCSD(T)": 4.22}, {"member": "e⁻ + ZrF3Cl → ZrF3⁻ + Cl", "ωB97M-V": 4.08, "PBE0-D3(BJ)": 4.14, "r²SCAN-D4": 4.29, "B2GP-PLYP-D3(BJ)": 4.08, "CCSD(T)": 3.96}], "agreement": {"margin": 0.05, "all methods": {"on_each_member's_sign": {"agree": 3, "disagree": 0}, "on_each_pair's_order": {"agree": 2, "disagree": 0, "too_close_to_tell": 1}}, "PBE0-D3(BJ) against ωB97M-V": {"on_each_member's_sign": {"agree": 3, "disagree": 0}, "on_each_pair's_order": {"agree": 2, "disagree": 0, "too_close_to_tell": 1}, "mean_difference": 0.0567, "mean_absolute_difference_as_percent_of_the_mean_size": 1.3, "mean_absolute_difference_in_changes_between_members_as_percent_of_their_mean_size": 3.7}, "r²SCAN-D4 against ωB97M-V": {"on_each_member's_sign": {"agree": 3, "disagree": 0}, "on_each_pair's_order": {"agree": 2, "disagree": 0, "too_close_to_tell": 1}, "mean_difference": 0.15, "mean_absolute_difference_as_percent_of_the_mean_size": 3.5, "mean_absolute_difference_in_changes_between_members_as_percent_of_their_mean_size": 51.9}, "B2GP-PLYP-D3(BJ) against ωB97M-V": {"on_each_member's_sign": {"agree": 3, "disagree": 0}, "on_each_pair's_order": {"agree": 2, "disagree": 0, "too_close_to_tell": 1}, "mean_difference": 0.0833, "mean_absolute_difference_as_percent_of_the_mean_size": 2.0, "mean_absolute_difference_in_changes_between_members_as_percent_of_their_mean_size": 63.0}, "CCSD(T) against ωB97M-V": {"on_each_member's_sign": {"agree": 3, "disagree": 0}, "on_each_pair's_order": {"agree": 2, "disagree": 0, "too_close_to_tell": 1}, "mean_difference": -0.137, "mean_absolute_difference_as_percent_of_the_mean_size": 3.2, "mean_absolute_difference_in_changes_between_members_as_percent_of_their_mean_size": 25.9}}}]}